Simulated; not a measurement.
{"formula": "TiAl3", "space_group": "I4/mmm", "property": "dilute substitutional solute", "of": {"solute": "Ru"}, "method": {"name": "r²SCAN supercell, relaxed in a fixed cell and corrected for its strain", "program": "dft", "known_error": "In pure non-magnetic metals, plain r²SCAN missed 22 measured heats of solution by 0.13 eV on average and up to 0.5, 32 changes of volume by 0.6 Å³ and up to 3.8, with transition metals' the worst, and 18 bindings with a vacancy by 0.07 eV and up to 0.2, and all three heats at saturation were 0.3 to 0.7 eV too high; no compound was checked."}, "notes": ["One atom of Ru took the place of one of Ti or Al in a supercell of 80 atoms that repeats every 8.6 Å, and the atoms were relaxed in the fixed cell. Each of seven unlike sites was calculated.", "An element's sites are numbered in the order in which the structure lists them."], "values": {"replaces": "Ti", "site": ["Ti", "4e", 0, 0, 0.3135], "heat_of_solution_from_its_element_eV": -1.44, "chemical_potential_of_the_replaced_atom_for_that_heat_from_its_element_eV": -1.75, "heat_of_solution_at_saturation_eV": 0.96, "change_of_volume_Å3_per_solute_atom": -6.5, "solute_moment_μB": 0.3}, "structure": {"cell": {"a": 3.853, "c": 33.607}, "sites": [["Ti", "4e", 0, 0, 0.0583], ["Ti", "4e", 0, 0, 0.3135], ["Al", "4c", 0, 0.5, 0], ["Al", "4d", 0, 0.5, 0.25], ["Al", "4e", 0, 0, 0.1873], ["Al", "4e", 0, 0, 0.4377], ["Al", "8g", 0, 0.5, 0.1236]], "relaxed_in": "r²SCAN", "starting_structure": "a calculated one from the Materials Cloud three-dimensional crystals database, as copied in the data set Massive Atomic Diversity"}, "ground_state": {"method": "r²SCAN", "program": "dft", "energy_above_hull_meV_per_atom": 0, "magnetic_order": "none"}, "notes_on_the_results": {"notes": ["Its heat of solution on Ti2 is −1.44 eV, counted from hcp Ru (space group P6_3/mmc), so dissolving it gives off heat. That is for the growth of the host that favours the solute most, with a chemical potential, counted from the element at 0 K, of −1.75 eV for Ti, in equilibrium with elemental Al. The heat would be −0.96 eV on Ti1, −0.41 eV on Al1, −0.15 eV on Al4, −0.14 eV on Al5, −0.01 eV on Al2 and 0.72 eV on Al3, in the growth that favours each. So those differences needn't be site preferences. The Ru prefers the site of Ti2 to that of Al1 by 1.38 eV where the host is grown poorest in Ti, and the site of Ti2 to that of Al1 by 0.01 eV where it is poorest in Al. At saturation the heat on Ti2 is 0.96 eV, with chemical potentials, counted from the elements at 0 K, of −2.12 eV for Ru and −1.48 eV for Ti, in equilibrium with solid RuAl₂ from the Materials Project and solid Ru₄Al₁₃. The higher the heat at saturation, the less dissolves.", "With the Ru on Ti2, relaxing moves the nearest atoms: 12 Al by 0.02 Å inwards on average. The Ru ends 0.03 Å off the site, and as nearest neighbours has 12 Al at 2.68 to 2.90 Å. By the cell's stress and the host's bulk modulus, each atom of Ru would shrink the crystal by 6.5 Å³, or 42% of a mean atom's volume. The Ru has a moment of 0.31 μB. A real solute's may fluctuate or be screened, which this calculation can't show, and its size and heat depend on it. The cell has a net moment of 0.80 μB, along the solute's.", "On Ti1 the Ru would change the volume by −4.9 Å³, has a moment of 0.44 μB, and has 12 Al at 2.67 to 2.84 Å. On Al1 it would change the volume by −1.4 Å³, has next to no moment, and has 8 Al at 2.63 to 2.74 Å and 4 Ti at 2.79 Å. On Al4 it would change the volume by −2.2 Å³, has a moment of 0.29 μB, and has 8 Al at 2.74 to 2.78 Å and 4 Ti at 2.76 Å. On Al5 it would change the volume by −2.1 Å³, has next to no moment, and has 8 Al at 2.66 to 2.79 Å and 4 Ti at 2.70 to 3.04 Å.", "No site between the atoms was calculated. Each cell was relaxed again after the Ru had been pushed 0.3 Å off its place, so that no symmetry could hold it. That gained no more than 0.02 eV. A lower form may still have been missed. Zero-point motion and the entropy of vibrations are left out."]}, "run_times": {"this_property": ["Choice of a supercell: 3 s on 16 vCPUs (AMD EPYC).", "r²SCAN single point, 13 runs: from 40 s (16 atoms, 700 k-points) to 5.1 min (80 atoms, 140 k-points) on 16 vCPUs (AMD EPYC), summing to 26 min.", "r²SCAN single point, 4 runs (80 atoms, 140 k-points, spin-polarised): 6.7 to 8.1 min each on 32 vCPUs (AMD EPYC), summing to 31 min.", "r²SCAN relaxation in a fixed cell, 25 runs (80 atoms, 18 k-points): from 30 s (4 steps) to 5.4 min (spin-polarised, 7 steps) on 16 vCPUs (AMD EPYC), summing to 44 min.", "Together these used 35 vCPU-hours.", "Its runs, timed or not, include those on the perfect crystal, but not any shared ones behind its elements' energies and its competing phases."]}}